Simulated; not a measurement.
{"step": "SiH3SiH* → SiH3* + SiH*", "face": "CoSi(100)", "about": "Part of a network of reactions for the thermal atomic layer deposition of CoSi on itself. The slab was cut from the crystal at rev-vdW-DF2's lattice (a = 4.419 Å), and is 7.5 Å thick, with its lowest 50% of atoms held and Co and Si outermost. In rev-vdW-DF2 it had the lowest surface energy, by only 1 to 3%, of 29 endings of 6 low-index faces that aren't polar, each in its smallest cell, at chemical potentials midway between those of the film's equilibria with its two neighbouring solids. In rev-vdW-DF2's tests of this slab with Cl, CO and an adatom, a finer k-mesh than the energies' moved an energy of adsorption by up to 0.008 eV (0.5%), a wider cell (where the site was the same) by 0.005 eV (0.3%), and more held layers by 0.01 eV (0.7%), where the percentages are of those energies' mean size. The clean slab has no moment in rev-vdW-DF2, but r²SCAN+rVV10 has a magnetic state that is 20 meV an atom lower, which isn't used.", "method": "Plane-wave PAW DFT in our DFT code. rev-vdW-DF2 made the structures and vibrations, from starts that learned potentials proposed, and r²SCAN+rVV10, optB88-vdW and RPBE are single points on those structures. optB88-vdW is close kin to rev-vdW-DF2, so their agreement shows little, and RPBE has no dispersion, so it binds large fragments too weakly. A star marks what is adsorbed. Each fragment is alone in its cell on a clean face, where a film that grows is crowded and rough. Energies are electronic, with no zero-point energy unless they say so. The slab is Co48Si48, with its lowest 48 atoms held, in a cell of 1.17 nm² by 25 Å, with a dipole correction. Its k-mesh is 2×2 shifted for structures and 3×3 for energies, which are extrapolated from a Gaussian smearing of 0.2 eV. Each energy had a search for lower electronic states. rev-vdW-DF2's also tested for a magnet, and the other methods have spin only where it found one. Wavenumbers are with the slab held still, so by the reduced mass the stretch of a bond to one of its atoms is too low, by up to about half where that atom is much the lighter. Reactants and products are each at their lowest found, and apart, from runs that aren't among those timed here. Atoms count as bonded within 1.22 times the sum of their covalent radii plus 0.1 Å, and hollows of different stacking aren't told apart.", "search": "The learned potential PET-MAD began 18 scans and 40 guesses with the bonds half made, and refined the lowest, which it also tried at 24 other places. Another learned potential climbed from 32 copies of the lowest tops. DFT tried 3 of the lowest paths, and a lower one may exist. Moves between sites and conformers are taken to be faster than the step. One calculator jumped between all these structures, which is the likely cause of any warning on its trajectory's energy.", "known_errors": ["Against 15 barriers of small molecules on Ru, Rh, Ir and NiAl, derived from measurements (three are those of functionals that match molecular beams, one of them RPBE), the mean absolute error was 0.41 eV (46% of the mean size) in rev-vdW-DF2, 0.50 (55%) in r²SCAN+rVV10, 0.35 (39%) in optB88-vdW and 0.16 (18%) in RPBE. On average rev-vdW-DF2 put the 7 from the gas 0.56 eV (77%) too low, the 5 splittings on the surface 0.29 eV (31%) too low and the 3 recombinations 0.28 eV (22%) too high. In rev-vdW-DF2, 29 differences between them of over 0.2 eV (0.87 on average) were 58% off, and 86% had the right sign. So rev-vdW-DF2 missed our pass mark (0.2 eV and 25%, with differences under 50% off and 85% right in sign). RPBE met it. Trends between faces are barely tested. No measured case had a halogen, a precursor or a large ligand, or was on Mo or a silicide.", "A random 162 steps were searched again on PET-MAD alone, about three times as hard and from another seed. In rev-vdW-DF2 its top was over 0.1 eV lower (about 14% of a typical barrier) in 24, and that much higher in 11. Only 10 of the lower ones were converged saddles that lead to the products, and those were at most 0.5 eV lower.", "As a test of the program alone, VASP made r²SCAN+rVV10 single points on the same structures for 1099 steps of smaller fragments without spin. Its barriers differed from our DFT code's by a mean 0.004 eV (0.6% of their mean size), and by at most 0.03."], "outcome": "The top is a saddle that was converged on DFT's forces, with a negative curvature along its mode. DFT relaxations from its two sides gave the structures before and after it. Those could stop at 0.05 eV/Å, so either may be a shelf and no true minimum.", "top_above_the_reactants_eV": {"rev-vdW-DF2": 0.37, "r²SCAN+rVV10": 0.35, "optB88-vdW": 0.37, "RPBE": 0.41, "range": "0.06 eV, 16% of their mean size (0.02 eV without RPBE)"}, "reaction_energy_eV": {"rev-vdW-DF2": 0.22, "r²SCAN+rVV10": 0.19, "optB88-vdW": 0.3, "RPBE": 0.34, "range": "0.15 eV, 57% of their mean size (0.11 eV without RPBE)", "signs": "agree"}, "rates": {"about": "By transition-state theory, at kT/h over the highest in free energy of the top and the two sides, with no tunnelling, diffusion or count of equivalent paths. Where two fragments meet, a constant is per site, and is to be multiplied by both coverages. The adsorbate's atoms vibrate harmonically on a rigid slab, with imaginary modes and those under 50 cm⁻¹ raised to that, which understates the entropy of what is loosely bound.", "°C": [200, 300, 400], "forward": {"rev-vdW-DF2_zero_point_change_to_the_top_eV": -0.02, "rev-vdW-DF2_prefactor_over_the_top_at_300_°C_per_s": "5.1e+12", "log10_rate_constant_per_s": {"rev-vdW-DF2": [9.0, 9.7, 10.1], "r²SCAN+rVV10": [9.2, 9.9, 10.3], "optB88-vdW": [9.0, 9.7, 10.2], "RPBE": [8.6, 9.3, 9.9], "range": [0.6, 0.6, 0.4], "range_without_RPBE": [0.2, 0.2, 0.2]}}, "backward": {"rev-vdW-DF2_zero_point_change_to_the_top_eV": 0.03, "rev-vdW-DF2_prefactor_over_the_top_at_300_°C_per_s": "2.8e+12", "log10_rate_constant_per_s": {"rev-vdW-DF2": [10.6, 10.9, 11.2], "r²SCAN+rVV10": [10.5, 10.8, 11.1], "optB88-vdW": [11.5, 11.6, 11.8], "RPBE": [11.4, 11.6, 11.8], "range": [1.0, 0.8, 0.7], "range_without_RPBE": [1.0, 0.8, 0.7]}}}, "in_rev-vdW-DF2": {"apart": {"SiH3SiH*": "Si to 2 Co and 3 Si; Si to 1 Co and 1 Si; H to 1 Co", "SiH3*": "Si to 2 Co and 2 Si; H to 1 Co", "SiH*": "Si to 2 Co and 2 Si; H to 1 Co"}, "along_the_path": {"before": {"eV_against_the_top_on_the_structures_mesh": -0.37, "parting_Si1–Si3_Å": 2.43, "bonded": "Si to 2 Co and 3 Si; Si to 1 Co and 1 Si; H to 1 Co"}, "top": {"eV_against_the_top_on_the_structures_mesh": 0.0, "parting_Si1–Si3_Å": 3.07, "bonded": "Si to 2 Co and 3 Si; Si to 1 Co and 1 Si; H to 1 Co"}, "after": {"eV_against_the_top_on_the_structures_mesh": -0.02, "parting_Si1–Si3_Å": 3.39, "bonded": "Si to 2 Co and 1 Si; Si to 1 Co and 1 Si; H to 1 Co"}}, "at_the_top": {"bonds_to_the_slab_Å": {"Si1–Co(s)": [2.26, 2.27], "Si1–Si(s)": [2.42, 2.88, 2.88], "Si3–Co(s)": [2.28], "Si3–Si(s)": [2.37], "H5–Co(s)": [1.57]}, "own_bonds_Å": {"Si1–H2": 1.5, "Si3–H4": 1.5, "Si3–H5": 1.7, "Si3–H6": 1.49}, "bader_charge_e": 0.24, "bader_charges_e": {"Si1": 0.87, "H2": -0.6, "Si3": 1.7, "H4": -0.64, "H5": -0.45, "H6": -0.63}, "work_function_eV": {"clean": 4.79, "with_it": 4.72}, "d_band_centre_of_the_bonded_atoms_when_clean_eV": -1.15, "largest_move_of_a_slab_atom_Å": 0.17, "wavenumbers_cm-1": "37i 129 184 209 255 306 375 409 432 481 586 619 897 1144 1656 2074 2095 2136", "structure_Å": "Si1 0.00 0.00 1.28; H2 -0.64 0.53 2.53; Si3 2.62 1.44 2.00; H4 2.33 0.21 2.81; H5 4.23 1.30 1.49; H6 2.81 2.59 2.94; Co(s) -0.09 0.63 -0.88; Si(s) 2.07 -0.33 -0.70; Si(s) -1.76 -1.01 -0.04; Si(s) 1.41 2.23 0.11; Co(s) 0.49 -1.82 0.03; Co(s) 3.71 1.12 0.02"}}, "run_times": ["a search for a fragment's poses with the learned potential PET-MAD (102 atoms): 252 s on 16 vCPUs (AMD EPYC).", "a search for a step's saddles with the learned potential PET-MAD (102 atoms): 1,434 s on 16 vCPUs (AMD EPYC).", "rev-vdW-DF2 search for a saddle and its ends in our DFT code, with the learned potential PET-MAD choosing the steps (102 atoms): 766 s on 16 vCPUs (AMD EPYC).", "rev-vdW-DF2 relaxation of a slab in our DFT code (96 atoms): 26 s on 16 vCPUs (AMD EPYC).", "rev-vdW-DF2 single point on a slab in our DFT code, with a search for lower electronic states, 3 runs (96 to 102 atoms): 18 to 512 s each on 16 vCPUs (AMD EPYC).", "r²SCAN+rVV10 single point on a slab in our DFT code, with a search for lower electronic states, 2 runs (96 to 102 atoms): 173 to 185 s each on 16 vCPUs (AMD EPYC).", "optB88-vdW single point on a slab in our DFT code, with a search for lower electronic states, 2 runs (96 to 102 atoms): 42 to 73 s each on 16 vCPUs (AMD EPYC).", "RPBE single point on a slab in our DFT code, with a search for lower electronic states, 2 runs (96 to 102 atoms): 36 to 61 s each on 16 vCPUs (AMD EPYC).", "searches for saddles and their ends with a learned potential, and not DFT (102 atoms): 15 s on one shared H100.", "rev-vdW-DF2 force constants of an adsorbate by finite differences in our DFT code (102 atoms): 694 s on 16 vCPUs (AMD EPYC)."]}